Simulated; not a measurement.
{"formula": "PdC10N2H10I2", "space_group": "C2/m", "property": "effective masses", "method": {"name": "r²SCAN+rVV10 without spin–orbit coupling or phonons, as the bare bands' conductivity masses, averaged over each edge's carriers at 300 K", "program": "The DFT code and BoltzTraP2 26.3.1"}, "notes": ["A carrier's mass is the harmonic mean over directions.", "The distance to the next band is the least at one k-point, among the states within 0.1 eV of the edge.", "Spin–orbit coupling on its heavy atoms can change the masses markedly.", "Values are capped at 50 mₑ. A heavier mass is only rough, and the interpolation's noise can make it far too light.", "Coordinates of k are in the reciprocal axes of the conventional cell."], "caution": "Some of these results are doubtful; see the notes after them.", "values": {"electron_mass_mₑ": 0.94, "electron_masses_by_direction_mₑ": {"along [101]": 0.32, "along b": 37, "at 18° from [10−1]": 43}, "electron_density_of_states_mass_mₑ": 5.1, "effective_density_of_conduction_states_at_300_K_per_cm3": 2.9e+20, "conduction_bottom_at": "Γ", "distance_to_the_next_conduction_band_eV": 0.52, "hole_mass_mₑ": 4.3, "hole_masses_by_direction_mₑ": {"at 24° from the normal to the ab plane": 2.1, "at 10° from [10−1]": 4.5, "along b": "over 50"}, "hole_density_of_states_mass_mₑ": 8.1, "effective_density_of_valence_states_at_300_K_per_cm3": 5.7e+20, "valence_top_at": "near k = (0.27, 1, 0.48)", "distance_to_the_next_valence_band_eV": 0.29}, "structure": {"cell": {"a": 7.611, "b": 15.224, "c": 5.498, "beta": 93.88}, "sites": [["N", "4g", 0, 0.1328, 0], ["H", "4g", 0, 0.386, 0], ["H", "8j", 0.1164, 0.1375, 0.6724], ["H", "8j", 0.1235, 0.3022, 0.6609], ["Pd", "2a", 0, 0, 0], ["C", "4g", 0, 0.3147, 0], ["C", "8j", 0.0648, 0.1772, 0.8152], ["C", "8j", 0.0673, 0.2681, 0.8102], ["I", "4i", 0.259, 0, 0.3455]], "relaxed_in": "r²SCAN+rVV10", "starting_structure": "a measured one from the Crystallography Open Database"}, "ground_state": {"method": "r²SCAN+rVV10", "program": "dft", "energy_above_hull_meV_per_atom": 212, "magnetic_order": "none"}, "notes_on_the_results": {"notes": ["Holes, whose edge lies at a point near k = (0.27, 1, 0.48): 2.13 mₑ at 24° from the normal to the ab plane, 4.47 at 10° from [10−1] and 460 along b, with a harmonic mean of 4.31. Their density-of-states mass, with all bands and valleys, is 8.06 mₑ. At the edge's own wavevector, the next band lies 0.49 eV lower. Among the states within 0.1 eV of the edge, that vertical distance falls to about 0.29 eV.", "The remaining notes are on the crystal's structure and ground state.", "Its volume ends 7% smaller and its cell's a ends 13% shorter than in the measured structure from which it began. The calculation leaves out thermal and zero-point expansion.", "In our tests on crystals of molecules, so narrow a gap in r²SCAN+rVV10 was typically 25 to 40% narrower than HSE06's."], "on_the_method": {"known_error": "We have no test on crystals of molecules or on bands as narrow as its holes', whose masses depend strongly on the functional, and whose real carriers often hop as small polarons."}}, "run_times": {"this_property": ["r²SCAN+rVV10 single point with band energies, 6 runs (25 atoms, 36 k-points): from 8 s (bands at 56 k-points) to 19 s (bands at 289 k-points) on 16 vCPUs (AMD EPYC), summing to 93 s.", "r²SCAN+rVV10 single point with band energies (25 atoms, 36 k-points, bands at 1 k-point): 10 s on 4 vCPUs (AMD EPYC).", "BoltzTraP2, band interpolation and Boltzmann transport (25 atoms, 4 bands, 846 irreducible k-points): 29 s on 4 vCPUs (AMD EPYC).", "Together these used 27 vCPU-minutes."]}}